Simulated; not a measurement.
{"formula": "KCu4As2", "space_group": "R-3m", "property": "plasma frequency and Fermi velocity", "method": {"name": "r²SCAN", "program": "The DFT code and BoltzTraP2 26.3.1", "known_error": "In our tests on 28 metals, its plasma frequencies missed the measured ones by 13% in the median and were mostly too high, most of all in the magnets Fe and FeSn, at 1.7 and 2.6 times the measured."}, "notes": ["BoltzTraP2 interpolated the bands from 4070 irreducible k-points. The sums over the Fermi surface are at 300 K, without spin–orbit coupling. The plasma frequency is Drude's, unscreened. All electrons are taken to have one mean free path λ, which isn't calculated. Correlations that make electrons heavier are left out."], "values": {"plasma_frequency_eV": 4.0, "rms_fermi_velocity_1e5_m_per_s": 6.3, "resistivity_times_mean_free_path_1e-16_ohm_m2": 21.1, "lowest_plasma_frequency_eV": 0.41, "highest_plasma_frequency_eV": 4.89, "resistivity_times_mean_free_path_along_best_axis_1e-16_ohm_m2": 14.1, "resistivity_times_mean_free_path_along_worst_axis_1e-16_ohm_m2": null}, "structure": {"cell": {"a": 4.086, "c": 25.89}, "sites": [["K", "3a", 0, 0, 0], ["Cu", "6c", 0, 0, 0.1455], ["Cu", "6c", 0, 0, 0.4467], ["As", "6c", 0, 0, 0.2409]], "relaxed_in": "r²SCAN", "starting_structure": "a calculated one from the Materials Project"}, "ground_state": {"method": "r²SCAN", "program": "dft", "energy_above_hull_meV_per_atom": 0, "magnetic_order": "none"}, "notes_on_the_results": {"notes": ["The plasma frequency is 4.89 eV in the ab plane and 0.41 along c, with a root mean square of 4.00.", "The resistivity times λ is 14.1 × 10⁻¹⁶ Ω m² in the ab plane and 1400 along c, with a harmonic mean of 21.1. A product of over 999 isn't given as a value, since it is only rough, and the k-mesh's noise can make it far too low."]}, "run_times": {"this_property": ["r²SCAN single point with band energies (7 atoms, 432 k-points, bands at 80 k-points): 14 s on 4 vCPUs (AMD EPYC).", "r²SCAN single point with band energies, 11 runs (7 atoms, 432 k-points): from 8 s (bands at 213 k-points) to 21 s (bands at 1,356 k-points) on 16 vCPUs, summing to 2.4 min.", "BoltzTraP2, band interpolation and Boltzmann transport, 4 runs (7 atoms, 5 bands): from 5 s (213 irreducible k-points) to 20 s (1,513 irreducible k-points) on 4 vCPUs (AMD EPYC), summing to 40 s.", "BoltzTraP2, band interpolation and Boltzmann transport (7 atoms, 5 bands, 4,070 irreducible k-points): 54 s on 32 vCPUs (AMD EPYC).", "Together these used 71 vCPU-minutes."]}}